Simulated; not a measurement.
{"formula": "YTiFe4", "space_group": "F-43m", "property": "optical response and colour of a metal", "method": {"name": "r²SCAN", "program": "dft", "known_error": "In our tests on 21 metals, its reflectance near 633 nm missed the measured one by 4 percentage points in the median, but by 19 to 28 in copper, TiN and AuAl₂, and in an earlier test by 38 in VN."}, "notes": ["The spectrum is that of independent particles, without local fields or spin–orbit coupling. The free electrons' damping isn't calculated, but taken as 0.1 eV. The transitions between bands are smeared by 0.1 eV, and their lifetimes, which would smooth peaks and dips, are left out.", "A reflectance is a flat surface's at normal incidence, and the colour is that of its mirror reflection in daylight. They and ε are means over polarisations. The film is free-standing and has that mean ε, and the sunlight is AM1.5G. The sphere is far smaller than the wavelength, and a value for a range is a mean over photon energy.", "These are the figures of the magnetic order that is given, and can change much with that order. The plasma energy and colour can be far off if the moments are false.", "The lowest plasmon is taken as the first energy at which ε₁ rises through zero with an ε₂ under 2, or under 5 if that zero is sharp. The strongest peak of energy loss can lie far higher. Over 8 eV ε₁ often grazes zero, so the plasmon can be many eV wide, and another zero could have counted. Its energy hasn't been tested against measurement.", "The remaining notes are on the crystal's structure and ground state.", "r²SCAN puts the magnetic metals Cr, Fe and Co too low in energy beside many of their compounds, so one that has been made can seem unstable, most of all where that element is among its competing phases.", "r²SCAN can give a metal moments that are too large, or that the real one lacks, and can choose the wrong order."], "structure": {"cell": {"a": 7.125}, "sites": [["Y", "4a", 0, 0, 0], ["Ti", "4c", 0.25, 0.25, 0.25], ["Fe", "16e", 0.6248, 0.6248, 0.6248]], "relaxed_in": "r²SCAN", "starting_structure": "a calculated one from the Alexandria database"}, "values": {"unscreened_plasma_energy_of_free_electrons_eV": 3.17, "lowest_plasmon_eV": 9.22, "interband_onset_eV": null, "reflectance_percent": {"450 nm": 56, "550 nm": 57, "633 nm": 66, "650 nm": 66}, "permittivity_at_633_nm": {"ε1": -9.3, "ε2": 29}, "interband_ε2": {"0.5 eV": 29, "0.75 eV": 39, "1 eV": 54, "1.25 eV": 34, "1.5 eV": 38, "2 eV": 26, "3 eV": 15, "5 eV": 6.6}, "plasmonic_quality_−ε1/ε2_at_633_nm": 0.32, "colour_CIELAB": {"L*": 81, "a*": 5, "b*": 3, "C*": 6}, "sunlight_absorbed_by_an_opaque_piece_percent": 39, "daylight_through_a_10_nm_film_percent": 21, "absorption_of_a_small_sphere_in_water_um2_per_um3": {"400 to 700 nm": 14, "700 to 1350 nm": 3.5}, "mean_interband_ε2_from_800_to_2500_nm": 40}, "ground_state": {"method": "r²SCAN", "program": "dft", "energy_above_hull_meV_per_atom": 37, "magnetic_order": "ferrimagnetic"}, "notes_on_the_results": {"notes": ["The mean ε₁ first rises through zero at 0.43 eV, but with an ε₂ of 41 that is too damped to count as a plasmon. The lowest zero that is sharp, or has little loss, is the plasmon at 9.22 eV.", "Up to 8 eV, the mean ε₂ of the transitions between bands has local peaks of 54 at 1.0 eV and 8.3 at 5.7 eV. It is already over 1 at 0.3 eV, the lowest energy that is looked at, so no onset is given. A clear window, in which it stays under 1 just above the plasmon, is looked for only where the plasmon lies under 5 eV.", "Between 0.5 and 5 eV, a small sphere of it in water absorbs with its most prominent peak at 4.44 eV, where its cross-section for each volume is 72 μm² per μm³ and ε is −2.2 + 6.3i. The sphere's plasmon needs ε₁ near −3.5 and a small ε₂."]}, "run_times": {"this_property": ["r²SCAN single point with independent-particle optics (6 atoms, 1,024 k-points, 107 bands, k·p interpolation between the k-points, spin-polarised): 95 s on 4 vCPUs (AMD EPYC)."]}}